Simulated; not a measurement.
{"formula": "Li2B4O7", "space_group": "I4_1cd", "property": "the cohesive energy", "method": {"name": "diffusion Monte Carlo on cohesion, starting from the crystal as relaxed in r²SCAN", "program": "QMCPACK 4.4.0; Quantum ESPRESSO 7.5", "as_run": ["QMCPACK calculated the energy by diffusion Monte Carlo, with the nodes of LDA's orbitals, for the structure that r²SCAN relaxed, and moved no atom."], "by_quantity": ["cohesive energy: diffusion Monte Carlo"], "in_general": "Fixed-node diffusion Monte Carlo on LDA's orbitals with ccECP pseudopotentials, extrapolated from two supercells and two time steps, without vibrations or spin–orbit coupling. In our tests this set-up missed twelve simple crystals' measurements without zero-point energy (Goldzak et al., 2022) by 0.05 eV per atom on average and 0.12 at most. r²SCAN's average was 0.06. This set-up missed some compounds of Ti or later groups' metals by up to 0.8. Quantum ESPRESSO gives the crystal's orbitals and size corrections, and QMCPACK its energy. The free atoms are QMCPACK's on PySCF's orbitals, or PySCF's alone for H, Li, Be, Na and Mg. Our own scripts extrapolate the energies.", "caveats": ["The error is that of the walks' statistics and of the extrapolation from two supercells to an endless crystal, with an allowance for the fixed nodes and the pseudopotentials. That allowance, 0.06 eV per atom, mostly cancels between two forms of one formula. But a run scatters by about 0.02, or about its statistical error where that is larger, and such scatter doesn't cancel."]}, "notes": ["QMCPACK calculated the energy by diffusion Monte Carlo, with the nodes of LDA's orbitals, for the structure that r²SCAN relaxed, and moved no atom.", "The error is that of the walks' statistics and of the extrapolation from two supercells to an endless crystal, with an allowance for the fixed nodes and the pseudopotentials. That allowance, 0.06 eV per atom, mostly cancels between two forms of one formula. But a run scatters by about 0.02, or about its statistical error where that is larger, and such scatter doesn't cancel. The statistical error is a chosen aim, which longer walks would lower."], "values": {"cohesive_energy_by_diffusion_Monte_Carlo_in_eV_per_atom": 6.23, "correction_by_diffusion_Monte_Carlo_to_the_cohesive_energy_in_eV_per_atom": -0.04}, "structure": {"cell": {"a": 9.443, "c": 10.471}, "sites": [["Li", "16b", 0.157, 0.1727, 0], ["B", "16b", 0.0521, 0.1127, 0.7408], ["B", "16b", 0.0853, 0.3317, 0.6092], ["O", "8a", 0, 0, 0.1613], ["O", "16b", 0.058, 0.3438, 0.0889], ["O", "16b", 0.0689, 0.1778, 0.3134], ["O", "16b", 0.1362, 0.2192, 0.6752]], "relaxed_in": "r²SCAN", "starting_structure": "a measured one from the Crystallography Open Database"}, "notes_on_the_results": {"notes": ["Cohesive energy by diffusion Monte Carlo: 6.23 ± 0.07 eV per atom, from free atoms with the same pseudopotentials, without zero-point motion.", "r²SCAN itself gives 6.27 eV per atom, so the correction by diffusion Monte Carlo is −0.04 ± 0.07.", "The walks were in supercells of 52 and 156 atoms at a time step of 0.025 Ha⁻¹, and in the smaller at 0.05 too. Their cohesive energies were first corrected in LDA, by +0.000 and +0.000 eV per atom for their k-points, and by −0.132 and −0.044 for their size, after Kwee, Zhang and Krakauer (2008). The extrapolation to an endless crystal then changes the larger's by +0.003, and that to no time step by −0.056. The walks' statistics alone give an error of 0.018."], "on_the_method": {"uncertainty_of_the_calculation": {"cohesive energy": "0.07 eV per atom"}}}, "run_times": {"this_calculation": ["Quantum ESPRESSO, LDA ground states without and with the KZK finite-size correction (52 atoms, 4×4×4 k-mesh, 420 Ry cutoff): 22 min on 32 vCPUs (AMD EPYC)."]}}